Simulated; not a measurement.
{"formula": "CaMg9Zn3", "space_group": "C2/m", "property": "optical response and colour of a metal", "method": {"name": "r²SCAN", "program": "dft", "known_error": "In our tests on 21 metals, its reflectance near 633 nm missed the measured one by 4 percentage points in the median, but by 19 to 28 in copper, TiN and AuAl₂, and in an earlier test by 38 in VN."}, "notes": ["The spectrum is that of independent particles, without local fields or spin–orbit coupling. The free electrons' damping isn't calculated, but taken as 0.1 eV. The transitions between bands are smeared by 0.1 eV, and their lifetimes, which would smooth peaks and dips, are left out.", "A reflectance is a flat surface's at normal incidence, and the colour is that of its mirror reflection in daylight. They and ε are means over polarisations. The film is free-standing and has that mean ε, and the sunlight is AM1.5G. The sphere is far smaller than the wavelength, and a value for a range is a mean over photon energy.", "The lowest plasmon is taken as the first energy at which ε₁ rises through zero with an ε₂ under 2, or under 5 if that zero is sharp. The strongest peak of energy loss can lie far higher. Over 8 eV ε₁ often grazes zero, so the plasmon can be many eV wide, and another zero could have counted. Its energy hasn't been tested against measurement."], "structure": {"cell": {"a": 5.57, "b": 14.1, "c": 7.484, "beta": 110.39}, "sites": [["Ca", "2a", 0, 0, 0], ["Mg", "2c", 0, 0, 0.5], ["Mg", "8j", 0.0967, 0.3904, 0.2115], ["Mg", "8j", 0.167, 0.1783, 0.3414], ["Zn", "2d", 0, 0.5, 0.5], ["Zn", "4e", 0.25, 0.25, 0]], "relaxed_in": "r²SCAN", "starting_structure": "a calculated one from the Alexandria database"}, "values": {"unscreened_plasma_energy_of_free_electrons_eV": 5.1, "least_unscreened_plasma_energy_over_polarisations_eV": 4.74, "polarisation_of_plasmon_and_onset": "in the direction in which the crystal conducts best", "lowest_plasmon_eV": 11.07, "interband_onset_eV": null, "reflectance_percent": {"450 nm": 81, "550 nm": 81, "633 nm": 81, "650 nm": 81}, "permittivity_at_633_nm": {"ε1": -25, "ε2": 18}, "interband_ε2": {"0.5 eV": 147, "0.75 eV": 76, "1 eV": 59, "1.25 eV": 44, "1.5 eV": 32, "2 eV": 17, "3 eV": 5.7, "5 eV": 1.5}, "plasmonic_quality_−ε1/ε2_at_633_nm": 1.4, "colour_CIELAB": {"L*": 92, "a*": 0, "b*": 0, "C*": 0}, "sunlight_absorbed_by_an_opaque_piece_percent": 18, "daylight_through_a_10_nm_film_percent": 20, "width_of_hyperbolic_range_eV": 0.0, "absorption_of_a_small_sphere_in_water_um2_per_um3": {"400 to 700 nm": 9.0, "700 to 1350 nm": 2.2}, "mean_interband_ε2_from_800_to_2500_nm": 64}, "ground_state": {"method": "r²SCAN", "program": "dft", "energy_above_hull_meV_per_atom": 8, "magnetic_order": "none"}, "notes_on_the_results": {"notes": ["The free electrons' plasma energy is 5.10 eV (5.6 at 3° from a, 4.9 nearly perpendicular to the ab plane and 4.7 along b). The plasmon is given for light polarised in the direction in which the crystal conducts best. With the transitions between bands, the lowest plasmon lies at 11.07 eV, where that polarisation's ε₁ rises through zero and ε₂, with the free electrons' part, is 0.16.", "For light polarised in the direction in which the crystal conducts best, the ε₂ of the transitions between bands is already over 1 at 0.3 eV, the lowest energy that is looked at, so no onset is given. A clear window, in which it stays under 1 just above the plasmon, is looked for only where the plasmon lies under 5 eV.", "At 633 nm, depending on the polarisation, the reflectance runs from 80 to 83%, a contrast of 3 points.", "The absorption of a small sphere of it in water has no strong, clear peak between 0.5 and 5 eV, but rises to 297 μm² per μm³ by 5 eV. The sphere's plasmon needs ε₁ near −3.5 and a small ε₂."]}, "run_times": {"this_property": ["r²SCAN single point with independent-particle optics (13 atoms, 240 k-points, 155 bands, k·p interpolation between the k-points): 67 s on 16 vCPUs (AMD EPYC)."]}}